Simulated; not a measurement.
{"material": "amorphous SiO₂/largely crystalline HfO₂ with an oxide layer of 75% Sr and 25% Ba", "family": "dipole layers between amorphous silica and largely crystalline hafnia", "design": {"dopant": "Ba", "codopant": "Sr", "share": 75}, "added_cations_1e14_per_cm2": {"Ba": 1.81, "Sr": 5.44}, "method": "Learned potentials made this structure. NEP89 quenched the two films, and PET-MAD relaxed them, and then, with every mass set to 25 u, melted the middle of the stack at 5000 K, held it at 3200 K for 4.5 ps, cooled it to 1400 K in 9 ps and then to 100 K, and relaxed it. r²SCAN at 500 eV (PAW, Γ point, dipole correction) then relaxed it for up to 12 steps, towards 0.12 eV/Å. Atoms tagged 0 stayed where the potentials put them, and those tagged 2 moved as one body. The undoped stacks' and crystalline oxides' values were calculated beforehand in the DFT code, with the same PAW files. A threshold shift is the vacuum step of a blank, which is the same stack with a layer of HfO₂, less this stack's.", "check_against_measurements": "This method missed its check: for six elements, differences between mean shifts were 0.32 V off, where 0.25 was allowed and predicting no change gives 0.44. That supports a large change's direction, and not its size. The other quantities are unchecked. No measured shift was compared for Ba. Measured with Sr alone, in other stacks: the most negative of five caps of unknown dose (Kirsch et al., Applied Physics Letters, 2008), whose shifts were 0.25 to 0.6 V in size (Sivasubramani et al., VLSI Symposium 2007).", "limits": "There is no silicon channel, gate metal or fixed charge, and the layer was put at the interface by hand. The potentials have no explicit long-range electrostatics. PET-MAD's energies favour large dipoles more than r²SCAN's do, so it probably exaggerates differences between layers. The slab's free faces can set its gap. The melt's height is fixed by an assumed volume for each oxide, which the added thickness mostly repeats.", "note": "This is one small glass. Its step scatters from glass to glass by 0.6 to 1.2 V, depending on the layer, so only the mean of many is a prediction. A state's shares are as the DFT code divides it among the atoms, and another division would give other shares.", "zero_of_the_shifts": "The blank only adds HfO₂ to HfO₂, which should shift nothing, yet its vacuum step lies 0.26 ± 0.05 V from that of the stack with no layer, for an unknown cause. So the zero of these shifts is unsure by about that much, and those from the blank were mostly more negative than the measured ones.", "threshold_shift_of_all_cells_V": {"mean": -1.08, "standard_error": 0.088, "cells": 127, "mean_from_the_stack_with_no_layer": -0.823}, "r2SCAN": {"vacuum_step_hafnia_less_silica_eV": -1.461, "slab_gap_eV": 3.547, "highest_filled_state_shares": {"O": 0.95, "Si": 0.02, "Hf": 0.01, "Sr": 0.02, "Ba": 0.01}, "lowest_empty_state_shares": {"O": 0.43, "Si": 0.0, "Hf": 0.54, "Sr": 0.03, "Ba": 0.0}, "threshold_shift_V": -0.184, "largest_force_left_eV_per_angstrom": 0.503, "dopants": {"Ba": {"effective_coordination_number": 4.94, "oxygen_bond_angstrom": 2.717, "share_of_its_oxygens_on_Si": 0.7, "share_of_its_oxygens_on_Hf": 0.4}, "Sr": {"effective_coordination_number": 5.08, "oxygen_bond_angstrom": 2.493, "share_of_its_oxygens_on_Si": 0.52, "share_of_its_oxygens_on_Hf": 0.68}}, "Si_O_Si_bridges": 41, "oxygens_on_one_Si": 14, "O_O_bonds": 0}, "structure_from_the_learned_potentials": {"cell_angstrom": [10.5, 10.5, 29.0], "elements": "O Si Si O O Si Si O O Si O O Si O O O O O Si O O O O O O O O O Si O O Si O O O Si Si O O O Si O O O Si O O Si O O Si Si Si O Si O O O O Si O O Si Si Si O Si Si O O O O O O Hf O Hf Hf O O O O Hf Hf O Hf O O O O O O Hf Hf O O Hf Hf O O Hf O O Hf Hf O O O O Hf Hf O O Hf O O Hf O O O O O Hf O O Hf O Hf O Hf O O O O Hf O O O Hf O O O O Hf O O Sr Sr O Sr O Sr Sr Sr O Ba O O O Ba", "tags": "0111010000010110100011110101010100000000111101111010001110010101110110011122112221212211122212112211221222211112112111221212121112222212112211211111111111111111", "positions_angstrom": [[0.079, 10.281, 7.62], [9.976, 2.582, 10.233], [7.031, 5.883, 10.815], [0.79, 3.491, 9.757], [1.404, 2.57, 7.416], [7.171, 3.517, 9.011], [5.028, 10.358, 6.984], [2.867, 2.865, 5.306], [10.083, 4.404, 7.64], [9.795, 4.608, 6.028], [2.537, 8.238, 8.389], [8.068, 5.408, 11.911], [1.362, 2.436, 5.795], [8.35, 8.95, 12.229], [4.352, 1.088, 10.619], [9.0, 10.304, 5.461], [7.17, 7.423, 10.362], [5.268, 10.115, 8.564], [1.043, 3.939, 8.216], [8.203, 4.44, 5.677], [8.574, 9.406, 9.503], [5.557, 5.729, 11.595], [9.451, 3.731, 17.148], [0.95, 9.165, 10.026], [4.459, 1.349, 6.681], [0.067, 8.694, 17.715], [0.972, 0.906, 5.404], [3.629, 9.221, 10.699], [0.024, 10.211, 5.983], [0.474, 5.809, 12.593], [4.045, 9.175, 6.452], [5.071, 2.414, 11.141], [6.815, 3.069, 7.46], [0.403, 8.743, 5.462], [2.076, 5.134, 7.821], [9.358, 0.05, 8.672], [3.682, 5.298, 8.043], [0.218, 3.483, 5.268], [10.279, 6.094, 5.579], [7.656, 1.917, 5.342], [4.129, 5.184, 11.119], [1.782, 0.295, 12.036], [9.953, 2.575, 11.816], [3.938, 3.574, 11.26], [0.621, 7.326, 6.202], [3.976, 5.526, 9.576], [5.725, 2.256, 12.608], [4.852, 10.136, 10.127], [6.236, 9.756, 10.915], [2.228, 7.192, 5.991], [2.048, 9.47, 11.245], [4.264, 2.882, 6.152], [7.805, 0.562, 6.206], [8.265, 0.832, 7.751], [0.103, 9.538, 16.309], [6.19, 2.727, 10.032], [6.938, 5.083, 9.372], [6.435, 10.212, 6.202], [4.238, 3.925, 7.41], [1.522, 6.615, 11.751], [4.31, 6.599, 7.29], [1.196, 6.625, 10.134], [3.308, 7.849, 7.0], [9.899, 4.004, 15.55], [1.131, 7.851, 9.067], [10.028, 1.05, 9.738], [7.058, 3.302, 5.89], [7.682, 8.895, 10.782], [2.944, 5.806, 11.99], [5.545, 3.432, 5.273], [0.199, 7.421, 7.786], [8.649, 3.175, 9.526], [1.542, 7.284, 19.798], [5.684, 3.444, 15.908], [4.273, 3.844, 22.206], [0.392, 3.846, 23.681], [7.827, 8.996, 19.833], [6.388, 7.613, 17.17], [5.689, 5.599, 21.723], [3.159, 5.594, 21.918], [2.833, 0.342, 23.729], [9.429, 0.216, 16.418], [6.937, 2.093, 23.307], [2.103, 5.34, 20.024], [8.41, 5.594, 21.919], [6.938, 9.092, 23.307], [10.327, 2.789, 14.593], [9.489, 10.324, 20.013], [6.485, 3.793, 18.924], [8.082, 7.342, 23.73], [5.642, 3.847, 23.678], [5.686, 2.096, 21.721], [5.013, 2.109, 14.555], [1.688, 9.091, 23.308], [3.893, 4.077, 20.056], [0.43, 5.229, 15.618], [1.688, 5.592, 23.309], [4.275, 7.344, 22.208], [4.079, 6.893, 20.07], [1.207, 3.649, 19.564], [1.688, 2.093, 23.307], [0.392, 0.346, 23.68], [3.384, 3.134, 14.365], [9.525, 3.844, 22.207], [9.524, 7.345, 22.207], [0.391, 7.348, 23.683], [0.437, 2.097, 21.723], [2.614, 9.307, 18.514], [9.412, 7.663, 20.091], [7.353, 0.136, 16.401], [5.646, 5.557, 19.513], [3.16, 9.093, 21.919], [10.244, 8.62, 15.05], [7.342, 3.932, 16.914], [8.083, 0.342, 23.729], [1.302, 0.655, 19.54], [3.452, 10.461, 16.946], [3.155, 1.924, 17.722], [2.833, 7.34, 23.731], [3.159, 2.095, 21.918], [5.487, 0.41, 17.489], [8.41, 9.094, 21.918], [3.293, 7.458, 18.323], [2.834, 3.843, 23.732], [6.838, 8.656, 15.507], [9.524, 0.344, 22.205], [4.233, 0.865, 20.034], [5.933, 1.586, 19.085], [7.518, 1.887, 17.554], [4.273, 0.344, 22.206], [5.641, 0.348, 23.679], [0.439, 5.598, 21.724], [8.41, 2.095, 21.917], [5.641, 7.347, 23.682], [0.717, 9.159, 19.594], [0.438, 9.097, 21.723], [7.638, 9.077, 17.854], [4.165, 0.382, 15.068], [6.938, 5.592, 23.308], [5.688, 9.097, 21.724], [6.64, 7.297, 19.385], [7.021, 0.35, 19.979], [8.084, 3.842, 23.731], [2.598, 2.043, 19.638], [4.896, 6.058, 17.72], [1.554, 10.282, 16.177], [9.216, 6.837, 13.785], [8.037, 3.273, 13.007], [6.925, 1.002, 14.684], [10.091, 6.294, 17.75], [8.354, 4.448, 15.054], [9.837, 1.728, 18.458], [3.158, 4.143, 16.504], [1.53, 3.526, 12.881], [4.41, 8.449, 16.896], [10.138, 0.24, 13.371], [7.553, 5.968, 17.147], [2.222, 5.768, 18.015], [1.821, 8.15, 12.225], [5.423, 9.188, 13.54]]}, "structure_after_r2SCAN": {"cell_angstrom": [10.5, 10.5, 29.0], "elements": "O Si Si O O Si Si O O Si O O Si O O O O O Si O O O O O O O O O Si O O Si O O O Si Si O O O Si O O O Si O O Si O O Si Si Si O Si O O O O Si O O Si Si Si O Si Si O O O O O O Hf O Hf Hf O O O O Hf Hf O Hf O O O O O O Hf Hf O O Hf Hf O O Hf O O Hf Hf O O O O Hf Hf O O Hf O O Hf O O O O O Hf O O Hf O Hf O Hf O O O O Hf O O O Hf O O O O Hf O O Sr Sr O Sr O Sr Sr Sr O Ba O O O Ba", "tags": "0111010000010110100011110101010100000000111101111010001110010101110110011122112221212211122212112211221222211112112111221212121112222212112211211111111111111111", "positions_angstrom": [[0.079, 10.281, 7.62], [9.947, 2.584, 10.23], [7.058, 5.968, 10.638], [0.763, 3.488, 9.757], [1.404, 2.57, 7.416], [7.147, 3.564, 8.985], [5.028, 10.358, 6.984], [2.867, 2.865, 5.306], [10.083, 4.404, 7.64], [9.795, 4.608, 6.028], [2.537, 8.238, 8.389], [8.214, 5.564, 11.641], [1.362, 2.436, 5.795], [8.282, 8.876, 12.163], [4.263, 1.178, 10.403], [9.0, 10.304, 5.461], [6.95, 7.527, 10.241], [5.268, 10.115, 8.564], [1.043, 3.939, 8.216], [8.203, 4.44, 5.677], [8.534, 9.425, 9.484], [5.693, 5.552, 11.546], [9.279, 3.428, 17.073], [0.912, 9.169, 9.999], [4.459, 1.349, 6.681], [-0.138, 8.296, 17.522], [0.972, 0.906, 5.404], [3.58, 9.293, 10.71], [0.024, 10.211, 5.983], [0.657, 5.734, 12.59], [4.045, 9.175, 6.452], [4.96, 2.422, 11.095], [6.815, 3.069, 7.46], [0.403, 8.743, 5.462], [2.076, 5.134, 7.821], [9.358, 0.05, 8.672], [3.682, 5.298, 8.043], [0.218, 3.483, 5.268], [10.279, 6.094, 5.579], [7.656, 1.917, 5.342], [4.183, 5.196, 11.107], [1.692, 0.383, 11.967], [9.848, 2.589, 11.814], [3.85, 3.607, 11.274], [0.621, 7.326, 6.202], [4.022, 5.536, 9.566], [5.606, 2.11, 12.53], [4.802, 10.186, 10.106], [6.179, 9.858, 10.924], [2.228, 7.192, 5.991], [1.982, 9.533, 11.23], [4.264, 2.882, 6.152], [7.805, 0.562, 6.206], [8.265, 0.832, 7.751], [-0.048, 9.247, 16.192], [6.15, 2.897, 10.097], [6.969, 5.161, 9.204], [6.435, 10.212, 6.202], [4.238, 3.925, 7.41], [1.623, 6.65, 11.763], [4.31, 6.599, 7.29], [1.27, 6.632, 10.146], [3.308, 7.849, 7.0], [9.6, 3.7, 15.439], [1.137, 7.845, 9.071], [10.022, 1.065, 9.724], [7.058, 3.302, 5.89], [7.588, 8.945, 10.741], [3.152, 6.03, 12.003], [5.545, 3.432, 5.273], [0.199, 7.421, 7.786], [8.595, 3.175, 9.556], [1.311, 6.827, 19.633], [5.423, 2.845, 15.939], [4.04, 3.359, 22.035], [0.158, 3.362, 23.509], [7.588, 8.511, 19.671], [6.138, 7.116, 16.996], [5.455, 5.114, 21.552], [2.926, 5.109, 21.747], [2.6, -0.142, 23.558], [9.202, -0.158, 16.297], [6.704, 1.608, 23.135], [1.839, 4.877, 19.845], [8.177, 5.11, 21.747], [6.704, 8.608, 23.135], [10.612, 2.672, 14.722], [9.267, 9.856, 19.819], [6.24, 3.287, 18.843], [7.849, 6.858, 23.559], [5.409, 3.362, 23.507], [5.453, 1.612, 21.55], [4.841, 1.673, 14.437], [1.455, 8.607, 23.137], [3.646, 3.599, 19.888], [-0.529, 5.264, 15.334], [1.454, 5.108, 23.138], [4.041, 6.86, 22.036], [3.818, 6.39, 19.889], [0.974, 3.158, 19.433], [1.454, 1.608, 23.135], [0.159, -0.138, 23.508], [3.308, 2.841, 14.241], [9.292, 3.359, 22.035], [9.291, 6.861, 22.035], [0.158, 6.864, 23.511], [0.204, 1.613, 21.552], [2.402, 8.83, 18.343], [9.163, 7.17, 19.924], [7.141, -0.348, 16.308], [5.396, 5.072, 19.334], [2.927, 8.608, 21.747], [10.267, 8.505, 14.806], [7.122, 3.364, 16.825], [7.85, -0.142, 23.558], [1.124, 0.179, 19.437], [3.282, 10.032, 16.843], [3.017, 1.476, 17.648], [2.599, 6.856, 23.56], [2.926, 1.611, 21.746], [5.313, -0.055, 17.384], [8.176, 8.61, 21.747], [3.03, 6.973, 18.136], [2.6, 3.358, 23.561], [6.688, 8.103, 15.348], [9.29, -0.14, 22.034], [4.02, 0.361, 19.896], [5.738, 1.109, 19.007], [7.364, 1.392, 17.505], [4.04, -0.14, 22.034], [5.408, -0.137, 23.508], [0.205, 5.114, 21.553], [8.177, 1.61, 21.745], [5.408, 6.862, 23.511], [0.51, 8.717, 19.426], [0.205, 8.612, 21.551], [7.418, 8.57, 17.687], [3.884, -0.013, 14.944], [6.705, 5.108, 23.137], [5.455, 8.612, 21.552], [6.402, 6.805, 19.213], [6.79, -0.165, 19.884], [7.85, 3.358, 23.56], [2.405, 1.581, 19.529], [4.602, 5.562, 17.556], [1.333, 10.106, 16.206], [9.245, 6.821, 13.582], [7.749, 3.402, 12.547], [6.584, 0.379, 14.575], [9.69, 5.934, 17.64], [8.023, 3.439, 14.914], [9.732, 1.33, 18.292], [3.118, 3.652, 16.458], [1.522, 3.379, 12.779], [4.198, 7.986, 16.738], [10.072, 0.265, 13.447], [7.206, 5.406, 16.971], [1.909, 5.278, 17.827], [1.777, 8.218, 12.222], [5.245, 8.765, 13.458]]}, "run_times": ["melt and quench of 2 cells with the learned potential PET-MAD, 64 runs (160 atoms): 2,636 to 7,212 s each on 4 vCPUs (AMD EPYC, Intel Xeon).", "r²SCAN relaxation, 127 runs (160 atoms): 93 to 1,221 s each on 16 vCPUs (AMD EPYC, Intel Xeon).", "HSE06 single point, 4 runs (160 atoms): 686 to 1,504 s each on 16 vCPUs (AMD EPYC, Intel Xeon)."]}